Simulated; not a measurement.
{"formula": "Ba2IrO3", "space_group": "Immm", "property": "orbital make-up of the electronic states", "method": {"name": "r²SCAN, with Löwdin's projections of the states", "program": "our DFT code", "known_error": "In our tests on 61 crystals, our DFT code and VASP agreed within 0.05 eV on a centre and 1 point on a share nine times in ten, but another choice of orbitals often changes a share by 10 to 60% of itself, and typically moves a centre by 0.1 eV, or by 0.3 for an early metal's d and 0.7 for a metal's p."}, "notes": ["Our DFT code projects the states on free atoms' orbitals, made orthogonal by Löwdin's method, and our own script averages over energy, so counts and shares are approximate.", "A shell's centre is the mean energy of the middle 80% of its filled states, over all its element's atoms, and its marks are the means around their 10% and 90% points. Its count includes its share of the bonds, so a formally empty shell has one too.", "What a shell has below the lowest energy that is counted, as in the 2s bands of N, O and F, is left out, so its count can be short.", "Energies are from the Fermi level, and states are counted down to −12 eV, or −17 for Ba 5p. A shell may have gaps between its marks, so its centre is a mean and needn't be a level. Weight in a distant band can pull a mark far out, and the centre too.", "Densities of states are of both spins, and are converged to about 5%, except beside narrow peaks and in dips. Those at the Fermi level are averaged over about 0.1 eV, so beside a steep edge they take in its tail.", "The rest of the states lies in shells that aren't named, such as most elements' outer s, or in no orbital, as between the atoms. Most metals' empty p shells aren't projected on, so their neighbours' counts and shares take in part of that weight.", "The empty d shell of Ba is projected on for the shares, and not for the counts.", "The d shell of Ba is wide enough to take in part of the neighbours' states, so its weight at the Fermi level can be too high.", "These states are calculated without spin–orbit coupling, which would split Ba 5p and Ir 5d."], "values": {"filled_shells": {"Ba 5p": {"electrons_per_atom": 5.9, "centre_eV": -12.7, "lower_mark_eV": -13.2, "upper_mark_eV": -11.6}, "Ir 5d": {"electrons_per_atom": 7.4, "centre_eV": -2.7, "lower_mark_eV": -6.3, "upper_mark_eV": -0.6}, "O 2p": {"electrons_per_atom": 5.1, "centre_eV": -4.06, "lower_mark_eV": -6.6, "upper_mark_eV": -1.8}}, "states_at_the_fermi_level_per_eV_per_atom": 0.27, "mean_states_per_eV_per_atom_in_ranges_from_the_fermi_level": {"−1.5 to 0 eV": 0.51, "−0.3 to 0 eV": 0.24, "0 to 0.3 eV": 0.36, "0 to 1.5 eV": 0.13}, "shares_at_the_fermi_level_percent": {"Ir 5d": 63, "O 2p": 30, "Ba 5d": 5, "the rest": 2}, "states_at_the_fermi_level_per_eV_per_atom_of_its_element": {"Ba 5d": 0.04, "Ir 5d": 1.01, "O 2p": 0.16}}, "structure": {"cell": {"a": 3.887, "b": 4.021, "c": 13.399}, "sites": [["Ba", "4i", 0, 0, 0.3537], ["Ir", "2a", 0, 0, 0], ["O", "2b", 0, 0.5, 0.5], ["O", "4i", 0, 0, 0.1557]], "relaxed_in": "r²SCAN", "starting_structure": "a calculated one from the Alexandria database"}, "ground_state": {"method": "r²SCAN", "program": "our DFT code", "energy_above_hull_meV_per_atom": 63, "magnetic_order": "none"}, "notes_on_the_results": {"notes": ["Within 1.5 eV of the Fermi level the density of states, per eV and atom and averaged over about 0.1 eV, is highest (1.31) at −0.85 eV. It stays above half of that from −1.08 to −0.68 eV. Within 1.5 eV of the Fermi level it is lowest (0.005) at +0.65 eV.", "The remaining notes are on the crystal's structure and ground state.", "Spin–orbit coupling takes the ground state's density of states at the Fermi level from 0.27 to 0.34 per eV per atom."]}, "run_times": {"this_property": ["Our DFT code, r²SCAN single point with density of states, 2 runs (6 atoms, 10×10×10 k-mesh, 18×18×18 k-mesh for the density of states): 17 to 21 s each on 16 vCPUs (AMD EPYC).", "Of these, the runs added for the analysis of the shells (methods run: r²SCAN) used 4.5 vCPU-minutes.", "Of these, the runs added for the analysis of the Fermi level (methods run: r²SCAN) used 5.6 vCPU-minutes.", "A calculation may also rest on runs that weren't added for it."]}}